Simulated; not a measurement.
{"formula": "MgCr6Ge6", "space_group": "Amm2", "property": "orbital make-up of the electronic states", "method": {"name": "r²SCAN, with Löwdin's projections of the states", "program": "our DFT code", "known_error": "In our tests on 61 crystals, our DFT code and VASP agreed within 0.05 eV on a centre and 1 point on a share nine times in ten, but another choice of orbitals often changes a share by 10 to 60% of itself, and typically moves a centre by 0.1 eV, or by 0.3 for an early metal's d and 0.7 for a metal's p."}, "notes": ["Our DFT code projects the states on free atoms' orbitals, made orthogonal by Löwdin's method, and our own script averages over energy, so counts and shares are approximate.", "A shell's centre is the mean energy of the middle 80% of its filled states, over all its element's atoms, and its marks are the means around their 10% and 90% points. Its count includes its share of the bonds, so a formally empty shell has one too.", "Energies are from the Fermi level, and states are counted down to −17 eV. A shell may have gaps between its marks, so its centre is a mean and needn't be a level. Weight in a distant band can pull a mark far out, and the centre too.", "Densities of states are of both spins, and are converged to about 5%, except beside narrow peaks and in dips. Those at the Fermi level are averaged over about 0.1 eV, so beside a steep edge they take in its tail.", "The rest of the states lies in shells that aren't named, such as most elements' outer s, or in no orbital, as between the atoms. Most metals' empty p shells aren't projected on, so their neighbours' counts and shares take in part of that weight.", "The remaining notes are on the crystal's structure and ground state.", "r²SCAN puts the magnetic metals Cr, Fe and Co too low in energy beside many of their compounds, so one that has been made can seem unstable, most of all where that element is among its competing phases.", "r²SCAN can give a metal moments that are too large, or that the real one lacks, and can choose the wrong order.", "r²SCAN's large moments on Cr made several metals' volumes over 5% too large in our tests."], "caution": "The crystal's structure or ground state is in some doubt; see the notes after the results.", "values": {"filled_shells": {"Cr 3d": {"electrons_per_atom": 5.1, "centre_eV": -2.24, "lower_mark_eV": -4.8, "upper_mark_eV": -0.7}, "Ge 4s": {"electrons_per_atom": 1.4, "centre_eV": -8.88, "lower_mark_eV": -11.1, "upper_mark_eV": -4.1}, "Ge 4p": {"electrons_per_atom": 3.0, "centre_eV": -3.37, "lower_mark_eV": -7.0, "upper_mark_eV": -1.0}}, "states_at_the_fermi_level_per_eV_per_atom": 0.25, "mean_states_per_eV_per_atom_in_ranges_from_the_fermi_level": {"−1.5 to 0 eV": 0.61, "−0.3 to 0 eV": 0.39, "0 to 0.3 eV": 0.24, "0 to 1.5 eV": 0.57}, "shares_at_the_fermi_level_percent": {"Cr 3d": 65, "Ge 4p": 25, "Ge 4s": 4, "the rest": 6}, "states_at_the_fermi_level_per_eV_per_atom_of_its_element": {"Cr 3d": 0.35, "Ge 4s": 0.023, "Ge 4p": 0.14}}, "structure": {"cell": {"a": 8.219, "b": 9.368, "c": 5.211}, "sites": [["Mg", "2a", 0, 0, 0], ["Cr", "4c", 0.2505, 0, 0.4716], ["Cr", "8f", 0.2505, 0.243, 0.2538], ["Ge", "4c", 0.338, 0, 0.973], ["Ge", "4d", 0, 0.1643, 0.5048], ["Ge", "4e", 0.5, 0.1648, 0.5098]], "relaxed_in": "r²SCAN", "starting_structure": "a guess, made by putting other elements into another crystal's structure, and relaxing or resizing it with learned potentials"}, "ground_state": {"method": "r²SCAN", "program": "our DFT code", "energy_above_hull_meV_per_atom": 13, "magnetic_order": "antiferromagnetic"}, "notes_on_the_results": {"notes": ["Within 1.5 eV of the Fermi level the density of states, per eV and atom and averaged over about 0.1 eV, is highest (1.01) at the lower end of that range. Within 1.5 eV of the Fermi level it is lowest (0.25) at +0.05 eV.", "The remaining notes are on the crystal's structure and ground state.", "The crystal's relaxation began in space group P6/mmm with 13 atoms in the primitive cell, and didn't keep that symmetry.", "A non-collinear magnetic order, of which none was calculated, is likely to be lower."]}, "run_times": {"this_property": ["Our DFT code, r²SCAN single point with density of states (26 atoms, 140 k-points, 728-point k-mesh for the density of states, spin-polarised): 5.6 min on 16 vCPUs (Intel Xeon)."]}}